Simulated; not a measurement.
{"formula": "MgCr4O8", "space_group": "R-3m", "property": "band gap", "method": {"name": "HSE06, without phonons or spin–orbit coupling", "program": "The DFT code, with its own PAW data", "known_error": "In our tests on 44 magnetic insulators of 3d metals, HSE06 missed the measured gap, mostly an edge of absorption, by 0.7 eV on average, and was usually too wide."}, "notes": ["HSE06 can hold up moments and open a false gap in a compound that is really a metal, as many with one d electron or a mixed valence are.", "The remaining notes are on the crystal's structure and ground state.", "r²SCAN+U can choose the wrong magnetic order, or give one to a crystal that really has none."], "caution": "The crystal's structure or ground state is in some doubt; see the notes after the results.", "structure": {"cell": {"a": 5.854, "c": 29.025}, "sites": [["Mg", "6c", 0, 0, 0.0635], ["Cr", "6c", 0, 0, 0.25], ["Cr", "9d", 0.5, 0, 0.5], ["Cr", "9e", 0.5, 0, 0], ["O", "6c", 0, 0, 0.1304], ["O", "6c", 0, 0, 0.3637], ["O", "18h", 0.1417, 0.8583, 0.2032], ["O", "18h", 0.1524, 0.8476, 0.7065]], "relaxed_in": "r²SCAN+U (U = 1 eV on Cr)", "starting_structure": "a calculated one from the Open Quantum Materials Database"}, "values": {"band_gap_eV": 0.51, "gap_type": null, "least_direct_gap_eV": null, "sizes_of_the_largest_moments_within_atomic_spheres_μB": {"Cr": 2.59, "O": 0.23}}, "ground_state": {"method": "r²SCAN+U", "program": "dft", "energy_above_hull_meV_per_atom": 98, "band_gap_eV": 0.0, "magnetic_order": "ferrimagnetic", "kind_of_order_is_decided_in_this_method": false}, "notes_on_the_results": {"notes": ["By itself the majority spin has a gap of 1.55 eV, and the minority spin one of 0.52.", "The band edges were sought over the whole zone, but the least direct gap wasn't.", "HSE06's state is the lowest that the DFT code found in a search among other orbitals, spin states and valences, in the ground state's cell and magnetic order.", "It lies 0.3 meV per atom below the state that HSE06 reaches without a search, which over the whole zone has no gap, or one under 0.05 eV.", "So the result hangs on a very small difference in energy.", "Atoms of O whose moments are alike in size in r²SCAN+U, at about 0.13 μB, have from 0.06 to 0.23 μB in it.", "Its electrons have less symmetry than the structure, which wasn't relaxed in that state.", "A distortion would probably widen the gap.", "The search can miss a lower state, and doesn't try orders of the charges or orbitals that need a larger cell.", "The gap is from a k-mesh of 64 points, and changes by under 1% on one of 242.", "The structure was relaxed as a metal's, since r²SCAN+U leaves it no gap.", "The remaining notes are on the crystal's structure and ground state.", "The magnetic order is undecided, since the lowest states are too close to rank with confidence.", "The crystal comes out as a metal with its U, which suits insulators: a U favours moments, and an order of charges or orbitals that would open a gap can be missed."]}, "run_times": {"this_property": ["HSE06 single point (26 atoms, 64 k-points, spin-polarised): 2.6 min on 16 vCPUs (Intel Xeon).", "HSE06 search for a lower state of the electrons (26 atoms, 64 k-points, spin-polarised): 49 min on 16 vCPUs (Intel Xeon).", "HSE06 single point with a search for the band edges (26 atoms, 64 k-points, spin-polarised): 5.9 min on 16 vCPUs (Intel Xeon).", "HSE06 single point with a search for the band edges, on a denser k-mesh (26 atoms, 242 k-points, spin-polarised): 22 min on 16 vCPUs (Intel Xeon).", "HSE06 single point, repeated for the band edges of the state without a search (26 atoms, 64 k-points, spin-polarised): 88 s on 16 vCPUs (Intel Xeon).", "HSE06 single point for the band edges of the state without a search (26 atoms, 64 k-points, spin-polarised): 5.6 min on 16 vCPUs (Intel Xeon).", "Together these used 23 vCPU-hours."]}}